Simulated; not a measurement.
{"formula": "FrNa2P", "space_group": "Pmmn", "property": "relaxed structure and formation energy", "method": {"name": "r²SCAN+rVV10", "program": "dft", "known_error": "On compounds with a large volume per atom in our tests, it missed measured formation enthalpies by 0.06 eV per atom and volumes by 1.7% on average."}, "notes": ["A learned potential took the relaxation's first steps, and DFT finished it. No distortion of lower symmetry was looked for, except any that an order of spins or orbitals brings, so the crystal may be unstable against one.", "The values with spin–orbit coupling rest on a further run, with no atom moved. All the others leave it out.", "The hull is built from a list of measured and predicted phases of these elements, in the same method. Most of those were relaxed by a learned potential and then loosely by DFT, which in a few left the potential's cell as it was.", "Our list of phases has no other structure of this formula, so none was compared.", "Nearly all the compounds of Fr from which the hull is built are copies of like elements' compounds, so a missing competing phase is likelier than usual.", "Francium has no stable isotope, so this crystal is radioactive."], "caution": "Some of these results are doubtful; see the notes after them.", "values": {"formation_energy_eV_per_atom": -0.398, "energy_above_hull_meV_per_atom": 3, "band_gap_eV": 0.43, "gap_is_direct": false, "least_direct_gap_eV": 0.52, "density_g_per_cm3": 3.9, "volume_Å3_per_atom": 31.93, "magnetic_order": "none", "formation_energy_with_spin_orbit_eV_per_atom": -0.403, "band_gap_with_spin_orbit_eV": 0.43, "least_direct_gap_with_spin_orbit_eV": 0.52, "dimensions_of_bonding": 3, "is_polar": false, "nearest_neighbours_Å": {"Na–P": 2.9, "Fr–Na": 3.78}, "neighbours": {"Fr": "8 Na (2 at 3.78, 4 at 3.98 and 2 at 4.18 Å), 4 P (2 at 3.82 and 2 at 3.94 Å) and 4 Fr at 4.42 Å", "Na": "3 P (1 at 2.90 and 2 at 2.94 Å), 4 Na (2 at 2.95, 1 at 2.97 and 1 at 4.03 Å) and 4 Fr (1 at 3.78, 2 at 3.98 and 1 at 4.18 Å)", "P": "6 Na (2 at 2.90 and 4 at 2.94 Å) and 4 Fr (2 at 3.82 and 2 at 3.94 Å)"}, "lowest_mixture_of_other_formulas": [{"formula": "Na3P", "space_group": "P6_3/mmc", "share_of_atoms": 0.667, "formation_energy_eV_per_atom": -0.464, "structure_is_from": "the Materials Project"}, {"formula": "Fr4P3", "space_group": "Cmcm", "share_of_atoms": 0.194, "formation_energy_eV_per_atom": -0.473, "structure_is_by_analogy": true}, {"formula": "Fr", "share_of_atoms": 0.139}], "energy_above_that_mixture_meV_per_atom": 3}, "structure": {"origin_choice": 2, "cell": {"a": 4.947, "b": 6.997, "c": 7.38}, "sites": [["Fr", "2a", 0.25, 0.25, 0.0742], ["Na", "4e", 0.25, 0.0379, 0.6031], ["P", "2b", 0.25, 0.75, 0.3198]], "relaxed_in": "r²SCAN+rVV10", "before_relaxation": {"source": "a guess, made by putting other elements into another crystal's structure, with its cell estimated from like compounds, by learned potentials and a fit to DFT's volumes", "space_group": "Pmmn", "origin_choice": 2, "cell": {"a": 5.02, "b": 6.952, "c": 7.483}, "sites": [["Fr", "2a", 0.25, 0.25, 0.0765], ["Na", "4e", 0.25, 0.0352, 0.6045], ["P", "2b", 0.25, 0.75, 0.3162]]}}, "notes_on_the_results": {"notes": ["With a gap as narrow as this crystal's, r²SCAN+rVV10 can put the wrong valley lowest, as it does in Ge.", "Through its 3 P, Na shares edges with 3 Na, and corners with 9 Na (Na–P–Na 88 to 158°). That count leaves out Fr.", "The formation energy is relative to bcc Fr (a calculated form, as the solid has never been made), bcc Na and black P (measured enthalpies usually start from red P or else from white P, which lies higher).", "The relaxed crystal is itself among the listed phases, one built by analogy with a form of CsNa₂P.", "No moments survive from a start with parallel spins.", "The band gap is indirect, from the zone-boundary point k = (0, 0, 0.5) to Γ. The least direct gap lies at Γ. Here k is in the reciprocal axes of the conventional cell.", "In r²SCAN+rVV10, a gap as narrow as this crystal's is often half the real one, or less."]}, "run_times": {"relaxation_and_ground_state": ["The learned potential PET-MAD, first guess at the structure, which DFT may not use (8 atoms): 14 s on 4 vCPUs (AMD EPYC).", "r²SCAN+rVV10 single point, 3 runs (8 atoms): from 21 s (48 k-points) to 85 s (54 k-points, spin-polarised) on 4 vCPUs (Intel Xeon), summing to 2.4 min.", "r²SCAN+rVV10 relaxation (8 atoms, 72 k-points, 7 steps): 3.1 min on 4 vCPUs (Intel Xeon).", "r²SCAN+rVV10 single point with band energies (8 atoms, 90 k-points, bands at 110 k-points): 14 s on 16 vCPUs (Intel Xeon).", "r²SCAN+rVV10 single point with band energies (8 atoms, 90 k-points, bands at 8 k-points): 26 s on 4 vCPUs (Intel Xeon).", "r²SCAN+rVV10+SOC single point with band energies (8 atoms, 48 k-points, bands at 13 k-points): 36 s on 16 vCPUs (Intel Xeon).", "Together these used 38 vCPU-minutes."]}}